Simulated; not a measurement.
{"formula": "Rb2VTeSe2", "space_group": "C2/m", "property": "Bader charges", "method": {"name": "r²SCAN+rVV10, with Bader's analysis of the density", "program": "our DFT code", "known_error": "In our tests on over 100 crystals, our DFT code's and VASP's mean charges of an element differed by 0.01 e in the median, and by about 0.3 e at most, in perchlorates, where our DFT code's match a calculation with all the electrons."}, "notes": ["Sites are numbered by element in the order of the structure's list, and are given only where an element's atoms differ by 0.05 e or more.", "A Bader charge is not an oxidation state: in a salt it's usually smaller, and in an alloy it also counts how the atoms share the space.", "Our own script averages the atoms' charges, and gives any maximum of the density on a bond between two like atoms of a non-metal or metalloid to those atoms.", "The values leave out spin–orbit coupling.", "The remaining notes are on the crystal's structure and ground state.", "Without a U, the gap in r²SCAN+rVV10 of a compound with moments on an open d shell can be several times too narrow.", "r²SCAN+rVV10 can choose the wrong magnetic order, or give one to a crystal that really has none."], "structure": {"cell": {"a": 13.931, "b": 7.301, "c": 10.175, "beta": 125.41}, "sites": [["Rb", "4i", 0.0784, 0, 0.3589], ["Rb", "4i", 0.2786, 0, 0.1627], ["V", "4i", 0.3944, 0, 0.8387], ["Te", "4i", 0.3982, 0, 0.5958], ["Se", "4g", 0, 0.2424, 0], ["Se", "4i", 0.2087, 0, 0.7752]], "relaxed_in": "r²SCAN+rVV10", "starting_structure": "a calculated one from the Open Quantum Materials Database"}, "values": {"mean_charges_e": {"Rb": 0.81, "V": 1.31, "Te": -0.93, "Se": -1.0}, "charges_of_unlike_sites_e": {"Se1": -0.97, "Se2": -1.02}, "mean_basin_volumes_Å3": {"Rb": 29.8, "V": 11.9, "Te": 55.0, "Se": 42.1}}, "ground_state": {"method": "r²SCAN+rVV10", "program": "our DFT code", "energy_above_hull_meV_per_atom": 27, "magnetic_order": "antiferromagnetic"}, "notes_on_the_results": {"notes": ["The remaining notes are on the crystal's structure and ground state.", "The crystal's relaxation began in space group P-1 with 12 atoms in the primitive cell, and ended within 0.03 Å of the higher symmetry of space group C2/m."]}, "run_times": {"this_property": ["Our DFT code, r²SCAN+rVV10 single point with Bader charges (24 atoms, 60 k-points, spin-polarised): 3.1 min on 16 vCPUs (AMD EPYC)."]}}